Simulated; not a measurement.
{"formula": "La2AuS4", "space_group": "P2_1/c", "property": "relaxed structure and formation energy", "method": {"name": "r²SCAN", "program": "dft", "known_error": "On compounds other than oxides and halides in our tests, it missed measured formation enthalpies by 0.06 eV per atom and volumes by 1.6% on average. Its competing phases and elements may have used any of our builds. Put on one zero, their energies agreed within 0.13 meV per atom in nine of ten, but about one magnetic run in fifty ended in another state."}, "notes": ["A learned potential took the relaxation's first steps, and DFT finished it. No distortion of lower symmetry was looked for, except any that an order of spins or orbitals brings, so the crystal may be unstable against one.", "The values with spin–orbit coupling rest on a further run, with no atom moved. All the others leave it out.", "The hull is built from a list of measured and predicted phases of these elements, in the same method. Most of those were relaxed by a learned potential and then loosely by DFT, which in a few left the potential's cell as it was.", "In our tests the cohesive energies of 22 transition metals missed by 0.4 eV per atom on average, and a compound carries its elements' errors in proportion.", "A label such as La1 counts that element's sites, in the structure's order.", "The formation energy is relative to double hcp La, fcc Au and orthorhombic S₈.", "Our list of phases has no other structure of this formula, so none was compared.", "The gap in r²SCAN is typically 20 to 30% too narrow, by our tests."], "structure": {"cell": {"a": 8.01, "b": 7.596, "c": 10.95, "beta": 102.6}, "sites": [["La", "4e", 0.0457, 0.1991, 0.3465], ["La", "4e", 0.4392, 0.1413, 0.16], ["Au", "4e", 0.3468, 0.5925, 0.0547], ["S", "4e", 0.1063, 0.5436, 0.4678], ["S", "4e", 0.1561, 0.1103, 0.6119], ["S", "4e", 0.2551, 0.6079, 0.7951], ["S", "4e", 0.4284, 0.1973, 0.8998]], "relaxed_in": "r²SCAN", "before_relaxation": {"source": "a guess, made by putting other elements into another crystal's structure, and relaxing or resizing it with learned potentials", "space_group": "P2_1/c", "cell": {"a": 7.988, "b": 7.655, "c": 10.986, "beta": 103.38}, "sites": [["La", "4e", 0.0419, 0.1987, 0.3442], ["La", "4e", 0.4352, 0.1385, 0.1596], ["Au", "4e", 0.3506, 0.5912, 0.0607], ["S", "4e", 0.1055, 0.5403, 0.4664], ["S", "4e", 0.156, 0.1096, 0.6108], ["S", "4e", 0.2554, 0.6091, 0.7948], ["S", "4e", 0.4279, 0.1968, 0.9005]]}}, "values": {"formation_energy_eV_per_atom": -1.804, "energy_above_hull_meV_per_atom": 40, "cohesive_energy_eV_per_atom": 5.1, "band_gap_eV": 1.92, "gap_is_direct": false, "least_direct_gap_eV": 2.1, "density_g_per_cm3": 6.16, "volume_Å3_per_atom": 23.22, "magnetic_order": "none", "formation_energy_with_spin_orbit_eV_per_atom": -1.802, "band_gap_with_spin_orbit_eV": 1.9, "least_direct_gap_with_spin_orbit_eV": 2.07, "dimensions_of_bonding": 3, "is_polar": false, "nearest_neighbours_Å": {"S–S": 2.09, "Au–S": 2.35, "La–S": 2.86}, "neighbours": {"La1": "9 S at 2.93 to 3.59 Å", "La2": "7 S at 2.86 to 3.33 Å and 1 Au at 3.24 Å", "Au": "3 S (1 at 2.35, 1 at 2.38 and 1 at 2.78 Å, the nearest two 153° apart) and 1 La at 3.24 Å [AuS₃, flat, with angles of 102, 105 and 153°]", "S1": "1 S at 2.09 Å and 4 La at 2.93 to 3.59 Å", "S2 and S4": "1 Au at 2.35 to 2.38 Å and 4 La at 2.86 to 3.24 Å", "S3": "1 Au at 2.78 Å and 4 La at 2.95 to 3.06 Å"}, "shortest_distances_of_other_pairs_Å": {"Au–Au": 3.27}, "lowest_mixture_of_other_formulas": [{"formula": "La10S19", "space_group": "P4_2/n", "share_of_atoms": 0.518, "formation_energy_eV_per_atom": -2.214, "structure_is_from": "the Materials Project"}, {"formula": "La2S3", "space_group": "Pnma", "share_of_atoms": 0.268, "formation_energy_eV_per_atom": -2.517, "structure_is_from": "the Materials Project"}, {"formula": "Au2S", "space_group": "Pn-3m", "share_of_atoms": 0.214, "formation_energy_eV_per_atom": -0.112, "structure_is_from": "the Materials Project"}], "energy_above_that_mixture_meV_per_atom": 40}, "notes_on_the_results": {"notes": ["Through its 9 S, La1 shares faces with 4 La, edges with 5 La and 1 Au, and corners with 5 La and 4 Au. Through its 7 S, La2 shares faces with 2 La, edges with 4 La and 1 Au, and corners with 7 La and 4 Au. Through its 3 S, Au shares edges with 2 La, and corners with 8 La.", "The relaxed crystal is itself among the listed phases, one built by analogy with a form of La₂CuS₄.", "No moments survive from a start with parallel spins.", "The band gap is indirect, from the zone-boundary point k = (0.5, 0.5, 0) to a point near k = (0, 0.42, 0). The least direct gap lies at a point near k = (0.16, 0.39, 0.07). Here k is in the reciprocal axes of the conventional cell."]}, "run_times": {"relaxation_and_ground_state": ["The learned potential PET-MAD, first guess at the structure, which DFT may not use (28 atoms): 11 s on 4 vCPUs (AMD EPYC).", "r²SCAN single point, 2 runs (28 atoms): 14 s (18 k-points, spin-polarised) and 15 s (60 k-points) on 16 vCPUs (AMD EPYC).", "r²SCAN single point (28 atoms, 12 k-points): 16 s on 4 vCPUs (AMD EPYC).", "r²SCAN relaxation (28 atoms, 18 k-points, 7 steps): 22 s on 16 vCPUs (AMD EPYC).", "r²SCAN single point with band energies, 3 runs (28 atoms, 18 k-points): from 22 s (bands at 46 k-points) to 25 s (bands at 39 k-points) on 16 vCPUs (AMD EPYC), summing to 69 s.", "r²SCAN+SOC single point with band energies (28 atoms, 12 k-points, bands at 15 k-points): 52 s on 16 vCPUs (AMD EPYC).", "Together these used 48 vCPU-minutes."]}}